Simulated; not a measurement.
{"formula": "Y6Ge3SeS2", "space_group": "C2/m", "property": "vacancy", "of": {"defect": "S vacancy", "charge": 0}, "method": {"name": "r²SCAN supercell, relaxed in a fixed cell", "program": "dft", "known_error": "In 25 pure metals the vacancy's energy was 0.3 eV from the measured one on average and up to 1.1 eV off; no alloy or metallic compound was checked, and of magnetic compounds only two oxides, whose O vacancies were 0.3 and 0.9 eV too high."}, "notes": ["It is in a supercell of 48 atoms that repeats every 10.8 Å.", "Its cell was run without spin, so no moment was looked for.", "In the compound the chemical potential of S is at most its element's, and wherever it is lower, the vacancy costs less by as much."], "values": {"formation_energy_with_its_atom_put_in_its_element_eV": 5.17, "the_same_with_no_atom_moved_eV": 5.24, "element_as": "orthorhombic S₈ (space group Fddd)", "change_of_net_moment_muB": null}, "structure": {"cell": {"a": 17.829, "b": 4.079, "c": 8.185, "beta": 103.49}, "sites": [["Y", "4i", 0.1659, 0, 0.0858], ["Y", "4i", 0.1703, 0, 0.5819], ["Y", "4i", 0.5005, 0, 0.2414], ["Ge", "2a", 0, 0, 0], ["Ge", "4i", 0.334, 0, 0.6677], ["Se", "2c", 0, 0, 0.5], ["S", "4i", 0.3327, 0, 0.1659]], "relaxed_in": "r²SCAN", "starting_structure": "a calculated one from the Alexandria database"}, "ground_state": {"method": "r²SCAN", "program": "dft", "energy_above_hull_meV_per_atom": 34, "magnetic_order": "none"}, "notes_on_the_results": {"notes": ["Relaxing moves the nearest atoms: 6 Y by 0.06 Å outwards on average.", "A learned potential (PET-OMat) gave DFT its first guess, and found no other low minimum by pushing the atoms around this vacancy."]}, "run_times": {"this_property": ["The learned potential PET-OMat, relaxations of a supercell with a vacancy (47 atoms, 1 defect position): 21 s on 16 vCPUs (AMD EPYC).", "r²SCAN relaxation in a fixed cell, 2 runs (18 k-points, 4 steps): 33 s (47 atoms) and 33 s (48 atoms) on 16 vCPUs (AMD EPYC).", "r²SCAN single point, 3 runs: from 32 s (12 atoms, 576 k-points) to 3.8 min (47 atoms, 144 k-points) on 16 vCPUs, summing to 4.9 min.", "r²SCAN single point (12 atoms, 72 k-points): 18 s on 4 vCPUs (AMD EPYC).", "Together these used 1.7 vCPU-hours.", "Its runs, timed or not, include those on the perfect crystal, but not any shared ones behind its element's energy."]}}